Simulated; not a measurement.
{"formula": "Sr6Y2Ga4O15", "space_group": "C2", "property": "point defect", "of": {"defect": "Zr on Y's site"}, "method": {"name": "HSE06 supercell at one k-point, with the atoms held where r²SCAN left them after a search in PBEsol, and corrected for its size", "program": "VASP 6.6.1, with our DFT code for the band gap and the permittivities, and pydefect 0.10.1 for the correction"}, "notes": ["Charges from +1 to −1 were calculated, in a supercell of 81 atoms whose images lie 9.7 Å apart. There, at one mean-value k-point, away from Γ, VASP relaxed twelve defect structures with PBEsol, and then, with r²SCAN, the best at each charge that the defect held. A relaxation stops, often at its first step in the second functional, once it is predicted to gain under 4 meV more in the first or 8 meV in the second, and that gain is counted. One that runs out of steps may have up to 50 meV left. The size correction (after Kumagai and Oba) uses a static permittivity of 14 to 26 by axis.", "VASP then ran HSE06 on four of the defect's structures and on the perfect cell, with the atoms held. Those are the states that were stable in r²SCAN or might become so, with any other spin that lay lowest in PBEsol but that neither of the two could hold, and the hybrid hasn't tested any other charge. The valence-band top is the perfect cell's highest level, moved by r²SCAN's step from its k-point to the true top, and the gap of 5.2 eV is HSE06's by our DFT code.", "Where Zr has a partly filled d or f shell, its levels are less sure, since its structures and spins come from semilocal functionals, and a hybrid too can misplace such a shell.", "Each charge's spin was chosen at a k-point that splits degenerate levels, and in PBEsol unless another came close there, so a higher one may be the true one. Only the nearest neighbours are listed, so longer bonds may be left out.", "The remaining notes are on the crystal's structure and ground state.", "The gap in r²SCAN is typically 20 to 30% too narrow, by our tests."], "caution": "Some of these results are doubtful; see the notes after them.", "structure": {"cell": {"a": 17.705, "b": 5.808, "c": 7.825, "beta": 90.61}, "sites": [["Sr", "2a", 0, 0, 0], ["Sr", "2b", 0, 0.9406, 0.5], ["Sr", "4c", 0.1581, 0.5839, 0.97], ["Sr", "4c", 0.1764, 0.562, 0.503], ["Y", "4c", 0.1569, 0.0553, 0.2458], ["Ga", "4c", 0.0124, 0.51, 0.2348], ["Ga", "4c", 0.1898, 0.0695, 0.7585], ["O", "2a", 0, 0.5402, 0], ["O", "4c", 0.0404, 0.2116, 0.2696], ["O", "4c", 0.0738, 0.6372, 0.6862], ["O", "4c", 0.0919, 0.718, 0.2659], ["O", "4c", 0.1356, 0.0378, 0.9558], ["O", "4c", 0.1631, 0.0563, 0.5302], ["O", "4c", 0.2331, 0.3515, 0.2222], ["O", "4c", 0.2378, 0.3517, 0.7705]], "relaxed_in": "r²SCAN", "starting_structure": "a guess, made by putting other elements into another crystal's structure, and relaxing or resizing it with learned potentials"}, "values": {"host_band_gap_eV": 5.23, "stable_charges": null, "transition_levels": [{"charges": "+1/-1", "above_valence_band_eV": null, "below_conduction_band_eV": null}]}, "ground_state": {"method": "r²SCAN", "program": "our DFT code", "energy_above_hull_meV_per_atom": 0, "magnetic_order": "none"}, "notes_on_the_results": {"notes": ["As the Fermi level rises through the gap, the defect's charge seems to go from +1 to −1. (+1/−1) isn't settled: at a charge of 0, the study in r²SCAN, with self-interaction taken out, traps its electron, and the hybrid binds it less than that study does, and by under 0.6 eV if at all, on a structure from that study. Whatever that state's energy, the charges +1 and −1 cross 4.38 eV above the valence-band top and 0.85 eV below the conduction-band bottom, so the donor level is at least that deep. The charge of −1 may not be stable at all, since the state at a charge of 0 may lie lower.", "Counting from the valence-band top, the study from r²SCAN's energies, in the same gap, has (+1/−1) at 4.28 eV.", "At a charge of +1, it has 6 O at 2.08 to 2.18 Å, where Y had 6 O at 2.20 to 2.30 Å. At a charge of −1, it has 6 O at 2.01 to 2.19 Å, where Y had 6 O at 2.20 to 2.30 Å, and one O atom has moved 1.3 Å off its site.", "These further numbers aren't settled. A state at a charge of 0 isn't counted, since a carrier is bound less than in r²SCAN with its self-interaction taken out. If it is counted, then by HSE06's own states, at +1, 0 and −1, the metastable (+1/0) lies 0.34 eV below the conduction-band bottom.", "HSE06 often makes so wide a gap too narrow, by a few tenths of an eV or, in the widest, by over 2 eV, so levels may lie further from one edge or both than is given, and one just inside the true gap may be missed."], "on_the_method": {"known_error": "Twenty donors' levels were 0.13 eV from measured ones on average, but the eight deeper than 0.1 eV were 0.3 off and the worst 1.2."}}, "run_times": {"this_property": ["Our DFT code, r²SCAN single point (27 atoms, 24 k-points): 29 s on 4 vCPUs (AMD EPYC).", "Our DFT code, HSE06 single point with band energies (27 atoms, 15 k-points, bands at 2 k-points): 1.8 min on 16 vCPUs (AMD EPYC).", "Our DFT code, r²SCAN single point with band energies (27 atoms, 50 k-points, bands at 4 k-points): 13 s on 16 vCPUs (AMD EPYC).", "Our DFT code, r²SCAN DFPT Γ-point phonons, permittivity and Born charges with their ground state (27 atoms, 24 k-points, further k-points of its own for the field's response): 2.1 min on 16 vCPUs (AMD EPYC).", "pydefect, finite-size charge corrections, 17 runs: 2 to 4 s each on 4 vCPUs, summing to 44 s.", "Its runs, timed or not, include those on the perfect crystal, and the semilocal search for the defect's structures."]}}